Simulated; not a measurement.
{"formula": "AcCrO4", "space_group": "I4_1/amd", "property": "magnetic ground state among collinear orders", "method": {"name": "r²SCAN+U (U = 1 eV on Cr)", "program": "dft", "known_error": "On oxides and halides with a U in our tests, it told rightly whether a magnet has a net moment or is an antiferromagnet in 158 of 184, missed measured ordered moments by 0.3 μB on average, and gave an order to 10 of 11 that really have none."}, "notes": ["The moments are spins alone, and a site's is that within a sphere whose radius is about 0.4 of its atom's shortest bond.", "The values with spin–orbit coupling rest on a further run, with no atom moved and the spins started along c. All the others leave it out."], "caution": "Some of these results are doubtful; see the notes after them.", "values": {"magnetic_order": "antiferromagnetic", "kind_of_order_is_decided_in_this_method": true, "net_moment_μB_per_formula_unit": 0.0, "site_moments_μB": {"Cr": [0.76, -0.76]}, "with_spin_orbit": {"sizes_of_spin_moments_μB": {"Cr": 0.77}}, "without_it_on_the_same_k_points": {"sizes_of_spin_moments_μB": {"Cr": 0.76}}, "list_of_orders": [{"order": "the ground state's order (spins opposed in all of the Cr–Cr pairs at 4.15 Å, all at 6.29 Å and none at 6.33 Å)", "energy_meV_per_magnetic_atom": -7.6}, {"order": "spins opposed in 3/4 of the Cr–Cr pairs at 4.15 Å, 1/4 at 6.29 Å and half at 6.33 Å", "energy_meV_per_magnetic_atom": -5.6}, {"order": "spins opposed in half of the Cr–Cr pairs at 4.15 Å, half at 6.29 Å and half at 6.33 Å", "energy_meV_per_magnetic_atom": -4.2}, {"order": "spins opposed in half of the Cr–Cr pairs at 4.15 Å, half at 6.29 Å and all at 6.33 Å", "energy_meV_per_magnetic_atom": -4.1}, {"order": "parallel spins", "energy_meV_per_magnetic_atom": 0}]}, "structure": {"origin_choice": 2, "cell": {"a": 7.609, "c": 6.675}, "sites": [["Cr", "4a", 0, 0.75, 0.125], ["Ac", "4b", 0, 0.25, 0.375], ["O", "16h", 0, 0.0786, 0.7112]], "relaxed_in": "r²SCAN+U (U = 1 eV on Cr)", "starting_structure": "a calculated one from the Open Quantum Materials Database"}, "ground_state": {"method": "r²SCAN+U", "program": "dft", "energy_above_hull_meV_per_atom": 34}, "notes_on_the_results": {"notes": ["By their coarse meshes of k-points, the list's energies can be several meV off.", "The crystal lies 34 meV per atom above another structure of this formula, one built by analogy with a form of LaCrO₄, in space group P2_1/c.", "Spins are opposed in all of the Cr–Cr pairs at 4.15 Å. The spins form alternating (110) layers, 2.7 Å apart.", "This is the lowest state found from 12 collinear starts. The list's distances and energies, per Cr, are from rougher runs with fewer k-points, on the structure relaxed from parallel spins. With the full k-points, and relaxed only where that promised a gain, this state lies 7.6 meV per Cr below parallel spins. Relaxing this order promised next to no gain, so its structure is the one to which the parallel start relaxed. The list leaves out further states, from −3.1 up.", "The electrons with a U may settle in several states, and this is the lowest that a search found in this cell.", "In our tests on oxides of tetravalent or pentavalent Cr, so narrow a gap in r²SCAN with a U was typically a quarter of HSE06's. So it may be several times too narrow, though the only one that we could set against measurement was too wide."]}}